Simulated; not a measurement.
{"formula": "Cr3GeN", "space_group": "P-4m2", "property": "relaxed structure and formation energy", "method": {"name": "r²SCAN", "program": "dft", "known_error": "On magnetic metals in our tests, it missed measured formation enthalpies by 0.08 eV per atom and volumes by 2% on average. Its competing phases and elements may have used any of our builds. Put on one zero, their energies agreed within 0.13 meV per atom in nine of ten, but about one magnetic run in fifty ended in another state."}, "notes": ["A learned potential took the relaxation's first steps, and DFT finished it. No distortion of lower symmetry was looked for, except any that an order of spins or orbitals brings, so the crystal may be unstable against one.", "The hull is built from a list of measured and predicted phases of these elements, in the same method. Most of those were relaxed by a learned potential and then loosely by DFT, which in a few left the potential's cell as it was.", "In our tests the cohesive energies of 22 transition metals missed by 0.4 eV per atom on average, and a compound carries its elements' errors in proportion.", "The states at the Fermi level are averaged over about 0.1 eV.", "A label such as Cr1 counts that element's sites, in the structure's order.", "A non-collinear magnetic order, of which none was calculated, may be lower.", "r²SCAN can give a metal moments that are too large, or that the real one lacks, and can choose the wrong order.", "r²SCAN puts the magnetic metals Cr, Fe and Co too low in energy beside many of their compounds, so this crystal's energy above the hull may be too high."], "caution": "Some of these results are doubtful; see the notes after them.", "structure": {"cell": {"a": 3.993, "c": 3.979}, "sites": [["Cr", "1a", 0, 0, 0], ["Cr", "2g", 0, 0.5, 0.4321], ["Ge", "1b", 0.5, 0.5, 0], ["N", "1d", 0, 0, 0.5]], "relaxed_in": "r²SCAN", "before_relaxation": {"source": "a calculated one from the Alexandria database", "space_group": "Pm-3m", "cell": {"a": 3.823}, "sites": [["Cr", "3c", 0, 0.5, 0.5], ["Ge", "1a", 0, 0, 0], ["N", "1b", 0.5, 0.5, 0.5]]}}, "values": {"formation_energy_eV_per_atom": -0.297, "energy_above_hull_meV_per_atom": 54, "cohesive_energy_eV_per_atom": 4.12, "band_gap_eV": 0.0, "states_at_fermi_level_per_eV_per_atom": 0.66, "unenhanced_sommerfeld_coefficient_mJ_per_K2_per_mol_of_atoms": 1.56, "density_g_per_cm3": 6.35, "volume_Å3_per_atom": 12.69, "magnetic_order": "antiferromagnetic", "kind_of_order_is_decided_in_this_method": true, "net_moment_μB_per_formula_unit": 0.0, "dimensions_of_bonding": 3, "is_polar": false, "nearest_neighbours_Å": {"Cr–N": 1.99, "Cr–Ge": 2.63}, "neighbours": {"Cr1": "2 N at 1.99 Å (180° apart), 8 Cr (4 at 2.63 and 4 at 3.02 Å) and 4 Ge at 2.82 Å", "Cr2": "2 N at 2.01 Å (165° apart), 8 Cr (2 at 2.63, 4 at 2.87 and 2 at 3.02 Å) and 4 Ge (2 at 2.63 and 2 at 3.02 Å)", "Ge": "12 Cr (4 at 2.63, 4 at 2.82 and 4 at 3.02 Å)", "N": "6 Cr (2 at 1.99 and 4 at 2.01 Å) [NCr₆ octahedron, angles 82 to 98°]"}, "shortest_distances_of_other_pairs_Å": {"Ge–Ge": 3.98}, "lowest_mixture_of_other_formulas": [{"formula": "Cr5Ge3", "space_group": "I4/mcm", "share_of_atoms": 0.533, "formation_energy_eV_per_atom": -0.012, "structure_is_from": "the Materials Project"}, {"formula": "CrN", "space_group": "Fm-3m", "share_of_atoms": 0.4, "formation_energy_eV_per_atom": -0.862, "structure_is_from": "the Materials Project"}, {"formula": "Cr", "share_of_atoms": 0.067}], "energy_above_that_mixture_meV_per_atom": 54}, "measured": ["Measured on Cr3GeN (P-421m): volume 11.59 Å³/atom (diffraction)."], "notes_on_the_results": {"notes": ["The crystal's relaxation began in space group Pm-3m with 5 atoms in the primitive cell, and didn't keep that symmetry.", "The formation energy is relative to antiferromagnetic bcc Cr, diamond Ge and N₂ molecules.", "Another structure of this formula, one built by analogy with a form of V₃GeN, in space group Cmcm, lies 37 meV per atom below the crystal. That structure has a formation energy of −0.334 eV per atom and 12.3 Å³ per atom, and is listed with 10 atoms in its primitive cell. On its own mesh of k-points, that structure's gap is zero in r²SCAN (a full calculation may find another magnetic order, and a gap that differs by about 1 eV).", "Another structure of this formula, a measured one (COD 1534296) in space group P-42_1m, lies 21 meV per atom below the crystal."]}, "run_times": {"relaxation_and_ground_state": ["The learned potential PET-OMat, first guess at the structure, which DFT may not use (5 atoms): 5 s on 4 vCPUs (Intel Xeon).", "r²SCAN single point, 21 runs (spin-polarised): from 5 s (5 atoms, 500 k-points, light settings) to 40 s (10 atoms, 648 k-points) on 4 vCPUs (Intel Xeon), summing to 4.7 min.", "r²SCAN relaxation, 3 runs (5 atoms, spin-polarised): from 10 s (9×9×9 k-mesh, 5 steps) to 27 s (686 k-points, 11 steps) on 4 vCPUs (Intel Xeon), summing to 58 s.", "r²SCAN relaxation, 6 runs (spin-polarised): from 4 s (5 atoms, 9×9×9 k-mesh, 6 steps) to 16 s (10 atoms, 294 k-points, 9 steps) on 16 vCPUs, summing to 64 s.", "r²SCAN single point with band energies (10 atoms, 648 k-points, bands at 178 k-points, spin-polarised): 27 s on 16 vCPUs (Intel Xeon).", "Together these used 47 vCPU-minutes."]}}